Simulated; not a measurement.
{"series": "Responses to fields and strains: Fluorite oxides with 1 Ca on cation sites and 1 anion vacancy, in a cell of 32 formula units, as a (001) film at +2% strain", "what_changes": "the host", "about": "These values are gathered from the members' own records, and the series may have further members that aren't given here. A pair of members is compared in the methods that have both. The methods disagree on it if two put it in opposite orders, each by more than any stated margin, and it's otherwise too close to tell if one is within that margin. Signs are counted likewise. A percentage is null where the mean size is within the margin. Agreement between methods doesn't show that they're right.", "quantities": [{"quantity": "the polar phase's static permittivity normal to the film", "methods_and_checks": ["DFT, for one domain at 0 K, from structures that the learned potential PET-MAD proposed. Each functional has its own relaxations. Against measurements, the static permittivity of stress-free cells in r²SCAN+rVV10 had errors of −31 to +145% (8 values) in HfO2 and its alloys and −11 to +27% (6 values) in ZrO2 and its alloys."], "members": [{"member": "Hf0.5Zr0.5O2", "r²SCAN+rVV10": 26.6, "r²SCAN": 28.0, "PBEsol": 27.6, "LDA": 25.4}, {"member": "HfO2", "r²SCAN+rVV10": 23.9, "r²SCAN": 25.4, "PBEsol": 25.1, "LDA": 23.0}, {"member": "ZrO2", "r²SCAN+rVV10": 29.6, "r²SCAN": 31.0, "PBEsol": 30.5, "LDA": 27.9}], "agreement": {"margin": 0.3, "all methods": {"on_each_member's_sign": {"agree": 3, "disagree": 0}, "on_each_pair's_order": {"agree": 3, "disagree": 0}}, "r²SCAN against r²SCAN+rVV10": {"on_each_member's_sign": {"agree": 3, "disagree": 0}, "on_each_pair's_order": {"agree": 3, "disagree": 0}, "mean_difference": 1.43, "mean_absolute_difference_as_percent_of_the_mean_size": 5.4, "mean_absolute_difference_in_changes_between_members_as_percent_of_their_mean_size": 1.8}, "PBEsol against r²SCAN+rVV10": {"on_each_member's_sign": {"agree": 3, "disagree": 0}, "on_each_pair's_order": {"agree": 3, "disagree": 0}, "mean_difference": 1.03, "mean_absolute_difference_as_percent_of_the_mean_size": 3.9, "mean_absolute_difference_in_changes_between_members_as_percent_of_their_mean_size": 5.3}, "LDA against r²SCAN+rVV10": {"on_each_member's_sign": {"agree": 3, "disagree": 0}, "on_each_pair's_order": {"agree": 3, "disagree": 0}, "mean_difference": -1.27, "mean_absolute_difference_as_percent_of_the_mean_size": 4.7, "mean_absolute_difference_in_changes_between_members_as_percent_of_their_mean_size": 14.0}}}, {"quantity": "the polar phase's e33, in C/m²", "methods_and_checks": ["DFT, for one domain at 0 K, from structures that the learned potential PET-MAD proposed. Each functional has its own relaxations. Signs are for an axis along the polarisation, as counted from the fluorite structure. This quantity wasn't checked against measurements in HfO2 or ZrO2."], "members": [{"member": "Hf0.5Zr0.5O2", "r²SCAN+rVV10": -1.99, "r²SCAN": -1.96, "PBEsol": -1.91, "LDA": -2.0}, {"member": "HfO2", "r²SCAN+rVV10": -1.95, "r²SCAN": -2.02, "PBEsol": -1.9, "LDA": -1.91}, {"member": "ZrO2", "r²SCAN+rVV10": -2.09, "r²SCAN": -1.97, "PBEsol": -2.0, "LDA": -2.15}], "agreement": {"margin": 0.015, "all methods": {"on_each_member's_sign": {"agree": 3, "disagree": 0}, "on_each_pair's_order": {"agree": 0, "disagree": 2, "too_close_to_tell": 1}}, "r²SCAN against r²SCAN+rVV10": {"on_each_member's_sign": {"agree": 3, "disagree": 0}, "on_each_pair's_order": {"agree": 0, "disagree": 2, "too_close_to_tell": 1}, "mean_difference": 0.0267, "mean_absolute_difference_as_percent_of_the_mean_size": 3.6, "mean_absolute_difference_in_changes_between_members_as_percent_of_their_mean_size": 135.7}, "PBEsol against r²SCAN+rVV10": {"on_each_member's_sign": {"agree": 3, "disagree": 0}, "on_each_pair's_order": {"agree": 2, "disagree": 0, "too_close_to_tell": 1}, "mean_difference": 0.0733, "mean_absolute_difference_as_percent_of_the_mean_size": 3.6, "mean_absolute_difference_in_changes_between_members_as_percent_of_their_mean_size": 28.6}, "LDA against r²SCAN+rVV10": {"on_each_member's_sign": {"agree": 3, "disagree": 0}, "on_each_pair's_order": {"agree": 3, "disagree": 0}, "mean_difference": -0.01, "mean_absolute_difference_as_percent_of_the_mean_size": 1.8, "mean_absolute_difference_in_changes_between_members_as_percent_of_their_mean_size": 71.4}}}, {"quantity": "the polar phase's d33 with its plane clamped, in pm/V", "methods_and_checks": ["DFT, for one domain at 0 K, from structures that the learned potential PET-MAD proposed. Each functional has its own relaxations. Signs are for an axis along the polarisation, as counted from the fluorite structure. This quantity wasn't checked against measurements in HfO2 or ZrO2."], "members": [{"member": "Hf0.5Zr0.5O2", "r²SCAN+rVV10": -5.72, "r²SCAN": -5.65, "PBEsol": -5.71, "LDA": -5.78}, {"member": "HfO2", "r²SCAN+rVV10": -5.47, "r²SCAN": -5.8, "PBEsol": -5.57, "LDA": -5.35}, {"member": "ZrO2", "r²SCAN+rVV10": -6.21, "r²SCAN": -5.9, "PBEsol": -6.16, "LDA": -6.42}], "agreement": {"margin": 0.05, "all methods": {"on_each_member's_sign": {"agree": 3, "disagree": 0}, "on_each_pair's_order": {"agree": 2, "disagree": 1}}, "r²SCAN against r²SCAN+rVV10": {"on_each_member's_sign": {"agree": 3, "disagree": 0}, "on_each_pair's_order": {"agree": 2, "disagree": 1}, "mean_difference": 0.0167, "mean_absolute_difference_as_percent_of_the_mean_size": 4.1, "mean_absolute_difference_in_changes_between_members_as_percent_of_their_mean_size": 86.5}, "PBEsol against r²SCAN+rVV10": {"on_each_member's_sign": {"agree": 3, "disagree": 0}, "on_each_pair's_order": {"agree": 3, "disagree": 0}, "mean_difference": -0.0133, "mean_absolute_difference_as_percent_of_the_mean_size": 0.9, "mean_absolute_difference_in_changes_between_members_as_percent_of_their_mean_size": 20.3}, "LDA against r²SCAN+rVV10": {"on_each_member's_sign": {"agree": 3, "disagree": 0}, "on_each_pair's_order": {"agree": 3, "disagree": 0}, "mean_difference": -0.05, "mean_absolute_difference_as_percent_of_the_mean_size": 2.2, "mean_absolute_difference_in_changes_between_members_as_percent_of_their_mean_size": 44.6}}}, {"quantity": "the monoclinic phase's static permittivity normal to the film, with its long axis (when stress-free) in the film's plane and its twofold axis in the film's plane", "methods_and_checks": ["DFT, for one domain at 0 K, from structures that the learned potential PET-MAD proposed. Each functional has its own relaxations. Against measurements, the static permittivity of stress-free cells in r²SCAN+rVV10 had errors of −31 to +145% (8 values) in HfO2 and its alloys and −11 to +27% (6 values) in ZrO2 and its alloys."], "members": [{"member": "Hf0.5Zr0.5O2", "r²SCAN+rVV10": 20.5, "r²SCAN": 20.9, "PBEsol": 21.6, "LDA": 20.5}, {"member": "HfO2", "r²SCAN+rVV10": 19.2, "r²SCAN": 19.6, "PBEsol": 20.3, "LDA": 19.4}, {"member": "ZrO2", "r²SCAN+rVV10": 21.7, "r²SCAN": 22.2, "PBEsol": 22.8, "LDA": 21.4}], "agreement": {"margin": 0.2, "all methods": {"on_each_member's_sign": {"agree": 3, "disagree": 0}, "on_each_pair's_order": {"agree": 3, "disagree": 0}}, "r²SCAN against r²SCAN+rVV10": {"on_each_member's_sign": {"agree": 3, "disagree": 0}, "on_each_pair's_order": {"agree": 3, "disagree": 0}, "mean_difference": 0.433, "mean_absolute_difference_as_percent_of_the_mean_size": 2.1, "mean_absolute_difference_in_changes_between_members_as_percent_of_their_mean_size": 4.0}, "PBEsol against r²SCAN+rVV10": {"on_each_member's_sign": {"agree": 3, "disagree": 0}, "on_each_pair's_order": {"agree": 3, "disagree": 0}, "mean_difference": 1.1, "mean_absolute_difference_as_percent_of_the_mean_size": 5.4, "mean_absolute_difference_in_changes_between_members_as_percent_of_their_mean_size": 0.0}, "LDA against r²SCAN+rVV10": {"on_each_member's_sign": {"agree": 3, "disagree": 0}, "on_each_pair's_order": {"agree": 3, "disagree": 0}, "mean_difference": -0.0333, "mean_absolute_difference_as_percent_of_the_mean_size": 0.8, "mean_absolute_difference_in_changes_between_members_as_percent_of_their_mean_size": 20.0}}}]}